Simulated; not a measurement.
{"step": "MoF6* + Si* → MoF5* + SiF*", "face": "Mo₃Si(110)", "about": "Part of a network of reactions for the thermal atomic layer deposition of Mo3Si on itself. The slab was cut from the crystal at rev-vdW-DF2's lattice (a = 4.891 Å), and is 6.7 Å thick, with its lowest 44% of atoms held and Si outermost. In rev-vdW-DF2 it had the lowest surface energy of 15 endings of 5 low-index faces that aren't polar, each in its smallest cell, at chemical potentials midway between those of the film's equilibria with its two neighbouring solids. In rev-vdW-DF2's tests of this slab with Cl, CO and an adatom, a finer k-mesh than the energies' moved an energy of adsorption by up to 0.008 eV (0.5%), a wider cell (where the site was the same) by 0.005 eV (0.3%), and more held layers by 0.05 eV (3.1%), where the percentages are of those energies' mean size.", "method": "Plane-wave PAW DFT in our DFT code. rev-vdW-DF2 made the structures and vibrations, from starts that learned potentials proposed, and r²SCAN+rVV10, optB88-vdW and RPBE are single points on those structures. optB88-vdW is close kin to rev-vdW-DF2, so their agreement shows little, and RPBE has no dispersion, so it binds large fragments too weakly. A star marks what is adsorbed. Each fragment is alone in its cell on a clean face, where a film that grows is crowded and rough. Energies are electronic, with no zero-point energy unless they say so. The slab is Mo48Si24, with its lowest 32 atoms held, in a cell of 1.35 nm² by 25 Å, with a dipole correction. Its k-mesh is 2×2 shifted for structures and 3×3 shifted for energies, which are extrapolated from a Gaussian smearing of 0.2 eV. Each energy had a search for lower electronic states. rev-vdW-DF2's also tested for a magnet, and the other methods have spin only where it found one. Wavenumbers are with the slab held still, so by the reduced mass the stretch of a bond to one of its atoms is too low, by up to about half where that atom is much the lighter. Reactants and products are each at their lowest found, and apart, from runs that aren't among those timed here. For a metal complex that any cycle doses, a whole silane, H2, O2, O3 and N2O, that is only among the forms in which it lands from the gas. Atoms count as bonded within 1.22 times the sum of their covalent radii plus 0.1 Å, and hollows of different stacking aren't told apart.", "search": "The learned potential PET-MAD began 18 scans and 40 guesses with the bonds half made, and refined the lowest. Another learned potential climbed from 32 copies of the lowest tops. DFT tried 3 of the lowest paths, and a lower one may exist. Moves between sites and conformers are taken to be faster than the step. One calculator jumped between all these structures, which is the likely cause of any warning on its trajectory's energy.", "known_errors": ["Against 15 barriers of small molecules on Ru, Rh, Ir and NiAl, derived from measurements (three are those of functionals that match molecular beams, one of them RPBE), the mean absolute error was 0.41 eV (46% of the mean size) in rev-vdW-DF2, 0.50 (55%) in r²SCAN+rVV10, 0.35 (39%) in optB88-vdW and 0.16 (18%) in RPBE. On average rev-vdW-DF2 put the 7 from the gas 0.56 eV (77%) too low, the 5 splittings on the surface 0.29 eV (31%) too low and the 3 recombinations 0.28 eV (22%) too high. In rev-vdW-DF2, 29 differences between them of over 0.2 eV (0.87 on average) were 58% off, and 86% had the right sign. So rev-vdW-DF2 missed our pass mark (0.2 eV and 25%, with differences under 50% off and 85% right in sign). RPBE met it. Trends between faces are barely tested. No measured case had a halogen, a precursor or a large ligand, or was on Mo or a silicide.", "In all 26 whole reactions that were checked against tabulated enthalpies (of metal halides, carbonyls and RuO₄), all four methods put the way from the gaseous precursor to the film too far uphill, by a mean 1.6 to 1.9 eV a molecule (47% to 57% of the mean size). Their spread doesn't show this error, and how it's shared among the steps is unknown.", "A random 162 steps were searched again on PET-MAD alone, about three times as hard and from another seed. In rev-vdW-DF2 its top was over 0.1 eV lower (about 14% of a typical barrier) in 24, and that much higher in 11. Only 10 of the lower ones were converged saddles that lead to the products, and those were at most 0.5 eV lower.", "As a test of the program alone, VASP made r²SCAN+rVV10 single points on the same structures for 1099 steps of smaller fragments without spin. Its barriers differed from our DFT code's by a mean 0.004 eV (0.6% of their mean size), and by at most 0.03."], "outcome": "The top is a saddle that was converged on DFT's forces, with a negative curvature along its mode. DFT relaxations from its two sides gave the structures before and after it. Those could stop at 0.05 eV/Å, so either may be a shelf and no true minimum.", "top_above_the_reactants_eV": {"rev-vdW-DF2": 0.73, "r²SCAN+rVV10": 0.99, "optB88-vdW": 0.78, "RPBE": 1.11, "range": "0.38 eV, 42% of their mean size (0.26 eV without RPBE)"}, "reaction_energy_eV": {"rev-vdW-DF2": -1.22, "r²SCAN+rVV10": -1.07, "optB88-vdW": -1.09, "RPBE": -0.75, "range": "0.47 eV, 46% of their mean size (0.15 eV without RPBE)", "signs": "agree"}, "rates": {"about": "By transition-state theory, at kT/h over the highest in free energy of the top and the two sides, with no tunnelling, diffusion or count of equivalent paths. Where two fragments meet, a constant is per site, and is to be multiplied by both coverages. The adsorbate's atoms vibrate harmonically on a rigid slab, with imaginary modes and those under 50 cm⁻¹ raised to that, which understates the entropy of what is loosely bound.", "°C": [200, 300, 400], "forward": {"rev-vdW-DF2_zero_point_change_to_the_top_eV": 0.0, "rev-vdW-DF2_prefactor_over_the_top_at_300_°C_per_s": "1.0e+12", "log10_rate_constant_per_s": {"rev-vdW-DF2": [4.2, 5.5, 6.5], "r²SCAN+rVV10": [1.4, 3.3, 4.6], "optB88-vdW": [3.7, 5.2, 6.2], "RPBE": [0.2, 2.2, 3.7], "range": [4.0, 3.3, 2.8], "range_without_RPBE": [2.8, 2.2, 1.9]}}, "backward": {"rev-vdW-DF2_zero_point_change_to_the_top_eV": -0.04, "rev-vdW-DF2_prefactor_over_the_top_at_300_°C_per_s": "3.3e+13", "log10_rate_constant_per_s": {"rev-vdW-DF2": [-6.9, -3.3, -0.7], "r²SCAN+rVV10": [-8.1, -4.3, -1.6], "optB88-vdW": [-6.0, -2.5, -0.1], "RPBE": [-5.9, -2.5, -0.1], "range": [2.2, 1.8, 1.5], "range_without_RPBE": [2.1, 1.8, 1.5]}}}, "in_rev-vdW-DF2": {"apart": {"MoF6*": "F to 1 Si (×2); F to 1 Mo", "Si*": "Si to 3 Mo and 1 Si", "MoF5*": "Mo to 3 Mo and 3 Si; F to 1 Mo; F to 1 Si (×3)", "SiF*": "Si to 2 Mo and 2 Si"}, "along_the_path": {"before": {"eV_against_the_top_on_the_structures_mesh": -0.37, "parting_Mo1–F7_Å": 2.21, "forming_F7–Si8_Å": 3.04, "bonded": "Mo to 2 Mo and 1 Si; F to 1 Mo (×2); F to 1 Si; Si to 3 Mo and 2 Si"}, "top": {"eV_against_the_top_on_the_structures_mesh": 0.0, "parting_Mo1–F7_Å": 2.15, "forming_F7–Si8_Å": 2.27, "bonded": "Mo to 1 Si; F to 1 Mo (×2); F to 1 Si; Si to 3 Mo and 2 Si"}, "after": {"eV_against_the_top_on_the_structures_mesh": -0.63, "parting_Mo1–F7_Å": 3.87, "forming_F7–Si8_Å": 1.61, "bonded": "Mo to 1 Mo and 1 Si; F to 1 Mo (×2); Si to 3 Mo and 2 Si"}}, "at_the_top": {"bonds_to_the_slab_Å": {"Mo1–Si(s)": [2.66], "F4–Mo(s)": [2.12], "F6–Mo(s)": [2.07], "F7–Si(s)": [2.17], "Si8–Si(s)": [2.38, 2.8], "Si8–Mo(s)": [2.51, 2.8, 2.87]}, "own_bonds_Å": {"Mo1–F2": 1.85, "Mo1–F3": 1.87, "Mo1–F4": 2.05, "Mo1–F5": 1.85, "Mo1–F6": 2.14, "Mo1–F7": 2.15, "F7–Si8": 2.27}, "bader_charge_e": -1.26, "bader_charges_e": {"Mo1": 2.4, "F2": -0.55, "F3": -0.56, "F4": -0.69, "F5": -0.57, "F6": -0.7, "F7": -0.76, "Si8": 0.16}, "work_function_eV": {"clean": 4.7, "with_it": 5.78}, "d_band_centre_of_the_bonded_atoms_when_clean_eV": -0.33, "moment_of_the_cell_μB": 0.93, "largest_move_of_a_slab_atom_Å": 0.17, "wavenumbers_cm-1": "134i 46 56 86 95 105 114 129 172 186 207 215 229 234 291 301 309 348 359 400 419 620 644 657", "structure_Å": "Mo1 0.00 0.00 2.54; F2 0.12 1.54 3.57; F3 -1.35 -0.68 3.65; F4 -1.62 0.88 1.64; F5 1.30 -1.07 3.32; F6 -0.69 -1.77 1.57; F7 1.76 1.00 1.82; Si8 3.49 -0.16 0.92; Si(s) 0.85 0.17 0.03; Mo(s) -1.62 1.02 -0.48; Mo(s) -0.83 -2.10 -0.47; Mo(s) 2.81 0.90 -1.58; Mo(s) 4.82 -0.53 -1.60; Mo(s) 2.39 -1.86 -0.58; Si(s) 4.82 1.62 0.11"}}, "notes": ["MoF6* is taken as it lands from the gas, with no full bond from its Mo to the slab. A form with one may be much lower, and may be the one in which it lands on another face."], "run_times": ["a search for a fragment's poses with the learned potential PET-MAD (79 atoms): 708 s on 16 vCPUs (AMD EPYC).", "a search for a step's saddles with the learned potential PET-MAD (80 atoms): 2,348 s on 16 vCPUs (AMD EPYC).", "rev-vdW-DF2 search for a saddle and its ends in our DFT code, with the learned potential PET-MAD choosing the steps, 2 runs (80 atoms): 1,466 to 2,920 s each on 16 vCPUs (AMD EPYC).", "rev-vdW-DF2 relaxation of a slab in our DFT code (72 atoms): 31 s on 16 vCPUs (AMD EPYC).", "rev-vdW-DF2 single point on a slab in our DFT code, with a search for lower electronic states, 3 runs (72 to 80 atoms): 15 to 415 s each on 16 vCPUs (AMD EPYC).", "r²SCAN+rVV10 single point on a slab in our DFT code, with a search for lower electronic states, 2 runs (72 to 80 atoms): 108 to 883 s each on 16 vCPUs (AMD EPYC).", "optB88-vdW single point on a slab in our DFT code, with a search for lower electronic states, 2 runs (72 to 80 atoms): 43 to 528 s each on 16 vCPUs (AMD EPYC).", "RPBE single point on a slab in our DFT code, with a search for lower electronic states, 2 runs (72 to 80 atoms): 35 to 340 s each on 16 vCPUs (AMD EPYC).", "searches for saddles and their ends with a learned potential, and not DFT (80 atoms): 48 s on one shared H100.", "rev-vdW-DF2 force constants of an adsorbate by finite differences in our DFT code, 2 runs (80 atoms): 860 to 1,026 s each on 16 vCPUs (AMD EPYC)."]}